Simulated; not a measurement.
{"reaction": "[TiCl₅(H₂O)]⁻ + e⁻ ⇌ [TiCl₅(H₂O)]²⁻", "what": "Reduction of Ti(IV) with 5 × chloride, at a net charge of −1, to Ti(III), with no proton", "ligand": {"name": "chloride", "as_a_neutral_molecule": "HCl", "SMILES_without_its_movable_protons,_and_with_its_donors_numbered": "[Cl-:1]"}, "about": "An equilibrium in water at 25 °C and infinite dilution, of the sort that decides what wet etches, cleans and polishes dissolve and keep in solution. A complex here has one central atom, and is given in its lowest form found, with whatever number of bound waters that has. Ions and ligands are crossed to fill series, so many of these species would really precipitate, polymerise or react further, or form too slowly to be seen, and none of that is considered.", "series": ["Reduction of M(IV) with 5 × chloride, at a net charge of −1, to M(III), with no proton", "Reduction of Ti(IV) with 5 × L, at a net charge of −1, to Ti(III), with no proton", "Reduction of Ti(IV) with n × chloride, at a net charge of −1, to Ti(III), with no proton", "Reduction of Ti(IV) with 5 × chloride, at a net charge of q, to Ti(III), with no proton"], "method": {"solvent": "There are two models of the water, both inside a continuum. The fuller one gives each solute 12 explicit outer waters, beyond any that are bound to its centre. The other has no outer waters. The continuum has no hydrogen bonds, and hydrates small or highly charged ions too weakly, so without outer waters a reaction that neutralises charge is often too favourable by many powers of ten.", "structures": "The learned potential OrbMol-v2, with a cheap continuum and corrections from DFT, searched the number of bound waters, the donors, the protons' places, the shape and the conformation. The lowest forms were then relaxed in B3LYP-D4 by PySCF, in C-PCM water with SMD's radii, with def2-SVP on H to F, def2-TZVP on heavier atoms (less the main groups' f functions), and diffuse functions on N, chalcogens and halogens. They were ranked by their free energy in ωB97M-V, the main method, less 8 kJ/mol for each bound water, which is our estimate of its gain from outer waters. The lowest was given outer waters, as were any close second and any likely form with one or two more bound waters, which may last only among outer ones. The lowest of those was then taken, by that method and the potential's vibrations, or by DFT's own where those were in doubt. It's used in every method. The model with no outer waters uses the form from which that cluster was begun, which needn't be its own lowest. Except under its clusters, a species is described below as it is with no outer waters.", "outer_waters": "The learned potential searched about 250 arrangements of the outer waters on that form, and B3LYP-D4 relaxed the whole of the likeliest cluster in which the solute keeps its protons and ligands. Its vibrations are from one-sided differences of DFT's forces, less the potential's estimate of their anharmonic error. A solute X has the chemical potential of X(H₂O)₁₂, less that of (H₂O)₁₂ at a twelfth of the liquid's concentration. One minimum so stands for the liquid's many arrangements. Bound waters may come off as it relaxes, which leaves more than 12 outer ones, and those further ones are subtracted at water's own chemical potential. The solute's conformation isn't searched again among the waters, so it may keep an inner hydrogen bond that they would really open. A free ligand, or an ion with only water's ligands, usually has the mean of two or three independent searches. Any CCSD(T) value with outer waters is ωB97M-V's, plus what CCSD(T) changes in the reaction without them, in which each proton is for this counted as H₃O⁺ less H₂O. There is none if a species has another form among the waters.", "free_energies": "All methods share the terms for nuclear motion: a rigid rotor with B3LYP-D4's unscaled harmonic vibrations, from differences of its forces, with Grimme's free-rotor entropy for modes under about 100 cm⁻¹. Small imaginary wavenumbers, which waters' nearly free turns often give, count as real. The terms include the spin's multiplicity and the symmetry number, which for a complex and its clusters is that of its donors on the nearest ideal polyhedron, halved if it's chiral and its ligand isn't. A linear complex has the whole molecule's, if that is larger. Other forms, conformers and orbital degeneracy aren't counted. Solutes are at 1 mol/L, and water is the pure liquid.", "stand_ins": "So it searched again, with a closed-shell element standing in for the centre, for the forms and outer waters of [TiCl₅(H₂O)]⁻, and for the forms and outer waters of [TiCl₅(H₂O)]²⁻. DFT relaxed both results with the real element, and the second was taken if it was clearly lower or a new form.", "energies": "Final energies are single points by PySCF, in the def2-TZVPD basis with density fitting, in SMD's continuum of water at 25 °C, with SMD18's radii for Br and I and at least 2 Å for each metal. Elements past Kr have def2's scalar-relativistic core potentials, and there is no other relativity, no spin–orbit coupling and no counterpoise correction. The second continuum is C-PCM, with 1.2 times the van der Waals radii (1.32 Å for H, and at least 2.4 Å for metals) and no surface tensions. The values in a vacuum are on the same structures. There most ions with two or more negative charges don't bind their last electrons, which only the basis holds in. Open shells are unrestricted. Several fillings of the centre's open shell were tried where its levels lie close.", "water": "With outer waters, a water molecule's chemical potential is the step from (H₂O)₁₂ to (H₂O)₁₃, by the means of about 16 searches of each. Without them, it's that of one molecule in the continuum, at 55.34 mol/L.", "protons": "With outer waters, the proton's chemical potential is calculated, as the step from (H₂O)₁₂ to H⁺(H₂O)₁₂. Without them it isn't calculated: its hydration free energy is −1112.5 kJ/mol, which Tissandier and colleagues derived from measurements (as given by Kelly, Cramer and Truhlar, J. Phys. Chem. B 111, 408).", "electrons": "The electron is at the standard hydrogen electrode, with H₂ gas at 1 bar calculated in the same method.", "properties": "Charges, spins and Wiberg's bond orders are of ωB97M-V's orbitals in SMD, in intrinsic atomic orbitals that are built on the free atoms' Hartree–Fock orbitals. The frontier levels are that calculation's too, where the lowest empty one is often a diffuse state, and the dipole is about the centre of mass.", "tests": "Of 464 species that were searched again with twice the starts, 13 came out over 14 kJ/mol lower with outer waters, which is 2.5 powers of ten in a constant, and 13 as much higher. The largest fall was 25 kJ/mol. Of 925 searches of outer waters on ions that had several, 1 ended over 25 kJ/mol above their middle one, or the lower of two. Such a stray is left out, but wouldn't be noticed in a complex with a ligand, which nearly always has only one. In 189 reactions with no outer waters, ωB97M-V/def2-QZVPPD was 2.9 kJ/mol from the main method on average (4.2% of their free energies' mean size). In 189 reactions with no outer waters, ωB97M-V by Psi4 was 0.9 kJ/mol from the main method on average (1.3% of their free energies' mean size).", "runs": "The runs below include those on rival forms, whose warnings needn't apply to the forms that are used."}, "results": [{"model": "with 12 outer waters", "equation": "[TiCl₅(H₂O)]⁻ + e⁻ ⇌ [TiCl₅(H₂O)]²⁻", "known_error": "Against 76 potentials that were measured, or follow from measured constants, ωB97M-V's values with 12 outer waters were 0.20 V off on average (34% of their mean size), with a mean error of +0.12. The other methods' average misses were: PBE0-D3(BJ) 0.19, r²SCAN-D4 0.31, CCSD(T) 0.08 (on 12). Between like-charged cases that differ only in the ion or the ligand, the 104 changes were off by 35% of their measured mean size, and 96% of the 83 of 0.2 V or more had the right sign. Within one oxidation state, the 46 changes were off by 14% of their measured mean size, and 100% of the 35 of 0.2 V or more had the right sign. The check of ωB97M-V, whose marks were 0.3 V, 50% and 85%, was passed. For the 4 with this case's charges, the mean error was +0.44. For the 6 with this ligand, the mean error was +0.02, with a standard deviation of 0.19. Too few have this ion to give an error for those.", "scatter": "Independent searches of one solute's outer waters scatter by about 6 kJ/mol, which here is a standard deviation of about 0.08 in the value.", "standard potential against the hydrogen electrode, in V": {"ωB97M-V": 0.63, "PBE0-D3(BJ)": 0.41, "r²SCAN-D4": -0.13}, "agreement": "The 3 methods differ in sign, and span 0.76, or 121% of ωB97M-V's value. They share the structures and the model of the water, whose errors aren't in that spread."}, {"model": "with no outer waters", "equation": "[TiCl₅(H₂O)]⁻ + e⁻ ⇌ [TiCl₅(H₂O)]²⁻", "known_error": "Against 76 potentials that were measured, or follow from measured constants, ωB97M-V's values with no outer waters were 0.47 V off on average (83% of their mean size), with a mean error of +0.43. The other methods' average misses were: PBE0-D3(BJ) 0.36, r²SCAN-D4 0.27, LC-ωPBE-D3(BJ) 0.44, CCSD(T) 0.29 (on 12). Between like-charged cases that differ only in the ion or the ligand, the 104 changes were off by 29% of their measured mean size, and 99% of the 83 of 0.2 V or more had the right sign. Within one oxidation state, the 46 changes were off by 18% of their measured mean size, and 100% of the 35 of 0.2 V or more had the right sign. The check of ωB97M-V, whose marks were 0.3 V, 50% and 85%, was missed. For the 4 with this case's charges, the mean error was +0.18. For the 6 with this ligand, the mean error was +0.51, with a standard deviation of 0.38. Too few have this ion to give an error for those.", "standard potential against the hydrogen electrode, in V": {"ωB97M-V": 0.46, "PBE0-D3(BJ)": -0.04, "r²SCAN-D4": -0.5, "LC-ωPBE-D3(BJ)": 0.42}, "agreement": "The 4 methods differ in sign, and span 0.96, or 209% of ωB97M-V's value. They share the structures and the model of the water, whose errors aren't in that spread.", "in_another_continuum": {"ωB97M-V in C-PCM": 0.77}}], "free_energy's_parts_kJ_per_mol, with H₂ as the reductant": {"ωB97M-V energy in a vacuum": 1599.4, "ωB97M-V SMD solvation": -506.6, "the protons' cited hydration": -1112.5, "B3LYP-D4 nuclear motion, with spin and symmetry": -24.2, "total with no outer waters": -44.0, "ωB97M-V change to the model with outer waters": -16.5, "total with 12 outer waters": -60.5}, "species": [{"species": "[TiCl₅(H₂O)]⁻", "spin": "singlet", "coordination_number": 6, "shape": "octahedral", "opposite_each_other": ["Cl and Cl", "Cl and Cl", "Cl and H₂O"], "bonds_to_the_centre": [{"donor": "Cl", "B3LYP-D4_lengths_Å": [2.268, 2.338, 2.339, 2.343, 2.354], "ωB97M-V_bond_orders": [0.97, 0.78, 0.78, 0.78, 0.75]}, {"donor": "H₂O", "B3LYP-D4_lengths_Å": [2.215], "ωB97M-V_bond_orders": [0.28]}], "ωB97M-V_charges_e": {"Ti": 1.04, "Cl, on average": -0.44, "H₂O": 0.17}, "most_positive_proton": {"on": "O", "ωB97M-V_charge_e": 0.434, "B3LYP-D4_bond_length_Å": 0.972}, "ωB97M-V_levels_eV": {"highest filled": -9.7, "lowest empty": -1.115}, "ωB97M-V_dipole_D": 6.12, "ωB97M-V_SMD_solvation_energy_kJ_per_mol": -214.1, "B3LYP-D4_zero_point_energy_kJ_per_mol": 80.5, "symmetry_number": 4, "searched": {"relaxations by the learned potential": 528, "constitutions ranked by DFT": 14, "forms that DFT began to relax": 12}, "other_forms": [{"form": "[TiCl₅]⁻", "spin": "singlet", "shape": "trigonal bipyramidal", "donors": {"Cl": 5}, "free_energy_above_it_with_no_outer_waters_kJ_per_mol": {"ωB97M-V": 19.0, "PBE0-D3(BJ)": 12.2, "r²SCAN-D4": 15.1, "LC-ωPBE-D3(BJ)": 16.2}}], "B3LYP-D4_harmonic_wavenumbers_cm⁻¹": "80 100 111 126 165 169 171 176 188 189 226 251 304 318 327 353 480 626 1568 3729 3807", "B3LYP-D4_atoms_Å": "Ti 0.000 0.000 0.000; Cl -1.744 1.393 -0.712; Cl 0.872 1.540 1.419; Cl 1.633 -1.612 0.524; Cl -1.465 -1.023 1.510; Cl 1.223 0.590 -1.904; O -0.829 -1.527 -1.373; H -0.234 -1.836 -2.076; H -1.186 -2.327 -0.949", "its_clusters_with_outer_waters": [{"hydrogen_bonds_given_to_the_outer_waters": 2, "hydrogen_bonds_taken_from_them": 4, "ωB97M-V_charge_on_them_e": 0.05, "B3LYP-D4_bonds_to_the_centre_Å": {"Cl": [2.286, 2.333, 2.347, 2.361, 2.38], "H₂O": [2.098]}, "ωB97M-V_chemical_potential_less_that_with_no_outer_waters_kJ_per_mol": -1.7}], "the_first_cluster's_B3LYP-D4_atoms_Å": "Ti 0.000 0.000 0.000; Cl -2.171 0.506 -0.833; Cl 0.905 1.905 -0.882; Cl 2.018 -0.769 0.883; Cl -0.548 1.021 2.057; Cl 0.381 -1.315 -1.907; O -0.894 -1.686 0.873; H -0.918 -2.568 0.396; H -1.777 -1.609 1.342; O -2.264 -3.941 3.578; H -2.695 -3.202 3.086; H -2.497 -4.742 3.084; O 2.042 0.703 4.177; H 1.873 -0.193 4.569; H 1.389 0.781 3.459; O -3.208 -1.775 2.128; H -3.539 -0.987 2.586; H -3.900 -2.022 1.454; O -2.955 -2.614 -1.730; H -2.634 -1.701 -1.604; H -2.249 -3.172 -1.343; O 1.753 -1.845 5.151; H 2.635 -2.171 4.856; H 1.138 -2.237 4.488; O -4.905 -2.516 0.186; H -4.247 -2.622 -0.549; H -5.273 -3.401 0.329; O 1.741 -4.096 -0.476; H 2.066 -4.148 0.456; H 1.829 -3.158 -0.717; O 4.150 -2.676 3.949; H 4.329 -1.781 3.577; H 3.677 -3.173 3.247; O 0.268 -2.992 3.130; H -0.590 -3.438 3.334; H 0.047 -2.393 2.388; O -0.964 -4.057 -0.307; H 0.017 -4.200 -0.396; H -1.273 -4.713 0.337; O 2.504 -4.209 2.185; H 2.564 -5.131 2.481; H 1.657 -3.864 2.570; O 4.527 -0.002 3.206; H 4.541 0.131 2.246; H 3.637 0.324 3.492"}, {"species": "[TiCl₅(H₂O)]²⁻", "spin": "doublet", "spins_tried": ["doublet"], "ωB97M-V_⟨S²⟩": 0.753, "coordination_number": 6, "shape": "octahedral", "opposite_each_other": ["Cl and Cl", "Cl and Cl", "Cl and H₂O"], "bonds_to_the_centre": [{"donor": "Cl", "B3LYP-D4_lengths_Å": [2.418, 2.43, 2.435, 2.47, 2.493], "ωB97M-V_bond_orders": [0.62, 0.6, 0.6, 0.53, 0.5]}, {"donor": "H₂O", "B3LYP-D4_lengths_Å": [2.217], "ωB97M-V_bond_orders": [0.26]}], "ωB97M-V_charges_e": {"Ti": 1.05, "Cl, on average": -0.64, "H₂O": 0.13}, "ωB97M-V_spin_on_the_centre": 0.97, "most_positive_proton": {"on": "O", "ωB97M-V_charge_e": 0.425, "B3LYP-D4_bond_length_Å": 0.972}, "ωB97M-V_levels_eV": {"highest filled": -7.888, "lowest empty": 0.627}, "ωB97M-V_dipole_D": 7.91, "ωB97M-V_SMD_solvation_energy_kJ_per_mol": -720.7, "B3LYP-D4_zero_point_energy_kJ_per_mol": 77.5, "symmetry_number": 4, "searched": {"relaxations by the learned potential": 352, "constitutions ranked by DFT": 10, "forms that DFT began to relax": 16}, "other_forms": [{"form": "[TiCl₅]²⁻", "spin": "doublet", "shape": "trigonal bipyramidal", "donors": {"Cl": 5}, "free_energy_above_it_with_no_outer_waters_kJ_per_mol": {"ωB97M-V": 15.1, "PBE0-D3(BJ)": 6.4, "r²SCAN-D4": 8.0, "LC-ωPBE-D3(BJ)": 11.0}}], "B3LYP-D4_harmonic_wavenumbers_cm⁻¹": "66 90 94 114 130 141 149 150 159 166 192 221 254 271 275 301 490 589 1571 3724 3803", "B3LYP-D4_atoms_Å": "Ti 0.000 0.000 0.000; Cl -0.049 1.473 2.011; Cl 2.311 0.603 -0.374; Cl 0.525 -2.032 1.225; Cl -2.405 -0.310 0.220; Cl -0.062 -1.091 -2.215; O -0.544 1.871 -1.057; H -0.745 2.566 -0.407; H -1.338 1.794 -1.611", "its_clusters_with_outer_waters": [{"hydrogen_bonds_given_to_the_outer_waters": 2, "hydrogen_bonds_taken_from_them": 9, "ωB97M-V_charge_on_them_e": -0.27, "B3LYP-D4_bonds_to_the_centre_Å": {"Cl": [2.345, 2.487, 2.496, 2.497, 2.538], "H₂O": [2.078]}, "ωB97M-V_chemical_potential_less_that_with_no_outer_waters_kJ_per_mol": -25.3}], "the_first_cluster's_B3LYP-D4_atoms_Å": "Ti 0.000 0.000 0.000; Cl 0.251 0.838 2.382; Cl 1.918 1.428 -0.720; Cl 1.344 -1.871 0.442; Cl -2.124 -1.126 0.639; Cl -0.437 -0.679 -2.362; O -1.124 1.716 -0.335; H -2.085 1.734 -0.066; H -1.071 2.250 -1.172; O -1.847 1.178 6.582; H -2.575 1.307 5.919; H -1.387 2.030 6.620; O -1.342 3.082 -2.645; H -0.538 2.783 -3.135; H -2.051 2.442 -2.881; O -0.559 -0.771 5.087; H -0.919 -0.051 5.658; H -0.188 -0.306 4.311; O -1.251 4.917 1.525; H -0.339 4.558 1.430; H -1.599 4.987 0.605; O -3.654 1.701 0.509; H -3.633 0.739 0.668; H -3.348 2.094 1.366; O 1.276 3.724 1.470; H 1.529 3.326 0.614; H 1.020 2.932 1.984; O -3.187 0.970 -2.743; H -3.556 1.136 -1.861; H -2.433 0.365 -2.575; O -2.968 -1.202 3.746; H -2.117 -1.164 4.242; H -2.698 -1.151 2.806; O -3.775 1.308 4.634; H -3.573 0.413 4.268; H -3.366 1.924 3.990; O 0.921 1.900 -3.709; H 1.425 1.951 -2.870; H 0.497 1.022 -3.620; O -2.362 2.726 2.691; H -2.017 3.576 2.308; H -1.600 2.114 2.633; O -2.241 5.162 -1.057; H -1.901 4.453 -1.649; H -3.202 5.039 -1.053"}], "run_times": ["a search by a learned potential (OrbMol-v2, with a cheap continuum), with single points by B3LYP-D4 in C-PCM water in PySCF, 2 runs (3 to 15 atoms): 18 to 144 s each on 8 vCPUs (AMD EPYC).", "relaxation of the likeliest forms by B3LYP-D4 in C-PCM water, in PySCF, 4 runs (9 to 12 atoms): 175 to 1,526 s each on 8 vCPUs (AMD EPYC).", "a search by a learned potential (OrbMol-v2, with a cheap continuum), with single points and forces by B3LYP-D4 in C-PCM water in PySCF, 2 runs (12 to 15 atoms): 128 to 226 s each on 8 vCPUs (AMD EPYC).", "a search by a learned potential (OrbMol-v2, with a cheap continuum and a closed-shell stand-in for the centre), with single points and forces by B3LYP-D4 in C-PCM water in PySCF, 2 runs (12 atoms): 155 to 216 s each on 8 vCPUs (AMD EPYC).", "relaxation of the likeliest forms by B3LYP-D4 in C-PCM water, in PySCF (3 atoms): 17 s on 4 vCPUs (AMD EPYC).", "vibrations by B3LYP-D4 in C-PCM water, in PySCF, 4 runs (2 to 6 atoms): 5 to 223 s each on 4 vCPUs (AMD EPYC).", "def2-TZVPD single points in PySCF, in four functionals in SMD water, and in ωB97M-V also in C-PCM and a vacuum, 9 runs (2 to 9 atoms): 5 to 412 s each on 4 vCPUs (AMD EPYC).", "vibrations by B3LYP-D4 in C-PCM water, in PySCF, 2 runs (9 atoms): 131 to 154 s each on 16 vCPUs (AMD EPYC).", "a search for forms with more bound waters by a learned potential (OrbMol-v2, with a cheap continuum), with single points by B3LYP-D4 in C-PCM water in PySCF (12 atoms): 52 s on 8 vCPUs (Intel Xeon).", "a search of outer waters by a learned potential (OrbMol-v2, with a cheap continuum), 2 runs (45 atoms): 579 to 733 s each on 32 vCPUs (AMD EPYC).", "relaxation with outer waters by B3LYP-D4 in C-PCM water, in PySCF, 4 runs (45 atoms): 900 to 1,998 s each on 16 vCPUs (AMD EPYC).", "a search of outer waters by a learned potential (OrbMol-v2, with a cheap continuum), with a closed-shell stand-in for the centre, 2 runs (45 atoms): 839 to 889 s each on 32 vCPUs (AMD EPYC).", "vibrations with outer waters by B3LYP-D4 in C-PCM water, in PySCF, 5 runs (45 atoms): 1,268 to 1,961 s each on 32 vCPUs (AMD EPYC, Intel Xeon).", "def2-TZVPD single points in PySCF, in three functionals in SMD water, 2 runs (45 atoms): 1,295 to 2,207 s each on 16 vCPUs (Intel Xeon).", "relaxation by B3LYP-D4 in C-PCM water, in PySCF (2 atoms): 17 s on 4 vCPUs (AMD EPYC)."]}